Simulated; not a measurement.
{"fragment": "cyclo[CCCH2CH2CCCH2CH2]", "formula": "C8H8", "face": "Ir(211)", "about": "Part of a network of reactions for the thermal atomic layer deposition of Ir on itself. The slab was cut from the crystal at rev-vdW-DF2's lattice (a = 3.859 Å), and is 8.5 Å thick, with its lowest 50% of atoms held. It has (111) terraces three atoms wide, between (100) steps. In rev-vdW-DF2's tests of this slab with Cl, CO and an adatom, a finer k-mesh than the energies' moved an energy of adsorption by up to 0.008 eV (0.4%), a wider cell (where the site was the same) by 0.009 eV (0.5%), and more held layers by 0.02 eV (1.2%), where the percentages are of those energies' mean size.", "method": "Plane-wave PAW DFT. rev-vdW-DF2 made the structures and vibrations, from starts that learned potentials proposed, and r²SCAN+rVV10, optB88-vdW and RPBE are single points on those structures. optB88-vdW is close kin to rev-vdW-DF2, so their agreement shows little, and RPBE has no dispersion, so it binds large fragments too weakly. A star marks what is adsorbed. Each fragment is alone in its cell on a clean face, where a film that grows is crowded and rough. Energies are electronic, with no zero-point energy unless they say so. The slab is Ir72, with its lowest 36 atoms held, in a cell of 1.09 nm² by 25 Å, with a dipole correction. Its k-mesh is 2×2 shifted for structures and 3×3 shifted for energies, which are extrapolated from a Gaussian smearing of 0.2 eV. Each energy had a search for lower electronic states. rev-vdW-DF2's also tested for a magnet, and the other methods have spin only where it found one. Free molecules and solids were relaxed in rev-vdW-DF2 too, in cells and meshes of their own, and each method has one cutoff for them and the slab. Atoms count as bonded within 1.22 times the sum of their covalent radii plus 0.1 Å, and hollows of different stacking aren't told apart. Wavenumbers are with the slab held still, so by the reduced mass the stretch of a bond to one of its atoms is too low, by up to about half where that atom is much the lighter.", "search": "The learned potential PET-MAD relaxed 112 starts, which were made by docking it at random sites. It then tried 96 changes to the lowest. Another learned potential relaxed 144 more starts. DFT relaxed 4 of the proposed structures.", "known_errors": ["Against 9 binding energies of H, O and small molecules on Ru, Rh and Ir, derived from measurements, the mean absolute error was 0.33 eV (29% of the mean size) in rev-vdW-DF2, 0.49 (43%) in r²SCAN+rVV10, 0.33 (29%) in optB88-vdW and 0.29 (25%) in RPBE. In rev-vdW-DF2, all of them were too strong. RPBE's error is mostly that of NH₃ and two alkanes, which it binds too weakly or not at all. In rev-vdW-DF2, 7 differences between them of over 0.2 eV (0.61 on average) were 25% off, and 100% had the right sign. So rev-vdW-DF2 missed our pass mark (0.2 eV and 25%, with differences under 50% off and 85% right in sign). Trends between faces are barely tested. No measured case had a halogen, a precursor or a large ligand, or was on Mo or a compound.", "A random 75 early fragments were searched again, about three times as hard and from another seed. In rev-vdW-DF2 that found a state over 0.1 eV lower (3% of a mean formation energy) in 6 of them, by at most 0.8 eV. The larger ones among them had had about 50 to 65 starts on PET-MAD, where later ones have 112."], "formation_energy_eV": {"reaction": "8 CH4(g) → cyclo[CCCH2CH2CCCH2CH2]* + 12 H2(g)", "rev-vdW-DF2": 6.42, "r²SCAN+rVV10": 7.05, "optB88-vdW": 6.66, "RPBE": 9.64, "range": "3.22 eV, 43% of their mean size (0.63 eV without RPBE)", "signs": "agree"}, "in_rev-vdW-DF2": {"bonded": "C to 2 Ir (×4)", "bonds_to_the_slab_Å": {"C1–Ir(s)": [2.09, 2.18], "C2–Ir(s)": [2.11, 2.2], "C9–Ir(s)": [2.1, 2.14], "C10–Ir(s)": [2.12, 2.15]}, "own_bonds_Å": {"C1–C2": 1.41, "C2–C3": 1.52, "C3–C6": 1.59, "C6–C9": 1.52, "C9–C10": 1.47, "C10–C11": 1.52, "C1–C14": 1.52, "C11–C14": 1.57}, "bader_charge_e": -0.58, "bader_charges_e": {"C1": -0.23, "C2": -0.21, "C3": 0.04, "C6": 0.03, "C9": -0.21, "C10": -0.2, "C11": 0.04, "C14": 0.03}, "work_function_eV": {"clean": 5.53, "with_it": 4.66}, "d_band_centre_of_the_bonded_atoms_when_clean_eV": -2.05, "largest_move_of_a_slab_atom_Å": 0.13, "wavenumbers_cm-1": "124 154 168 231 243 266 272 326 357 378 426 485 533 576 656 684 767 792 801 835 856 944 956 992 1029 1045 1127 1154 1179 1198 1220 1249 1268 1295 1300 1342 1394 1403 1417 1431 2845 2902 2906 2918 2927 2967 2968 2990", "poses_and_their_eV_above_it_on_the_structures_mesh": [["C to 2 Ir (×4)", 0.0], ["C to 2 Ir (×2); C to 1 Ir (×2)", 0.53], ["C to 1 Ir (×3); C to 2 Ir", 0.67]], "structure_Å": "C1 0.00 0.00 1.27; C2 -1.09 0.89 1.32; C3 -2.28 0.64 2.23; H4 -2.82 1.58 2.39; H5 -1.86 0.35 3.21; C6 -3.38 -0.44 1.83; H7 -3.61 -1.02 2.74; H8 -4.30 0.11 1.58; C9 -3.13 -1.44 0.71; C10 -2.00 -2.38 0.74; C11 -1.09 -2.35 1.96; H12 -0.62 -3.34 2.08; H13 -1.74 -2.21 2.84; C14 0.09 -1.32 2.02; H15 0.28 -1.09 3.09; H16 1.00 -1.84 1.68; Ir(s) -0.90 0.08 -0.71; Ir(s) 1.51 0.80 0.07; Ir(s) -0.69 2.57 0.11; Ir(s) -3.36 -0.77 -1.28; Ir(s) -4.82 -2.56 0.01; Ir(s) -1.24 -2.51 -1.23; Ir(s) -2.71 -4.28 0.02"}, "run_times": ["a search for a fragment's poses with the learned potential PET-MAD (88 atoms): 892 s on 16 vCPUs (Intel Xeon).", "relaxations with a learned potential, and not DFT (88 atoms): 19 s on one shared H100.", "rev-vdW-DF2 relaxation of a slab, 5 runs (72 to 88 atoms): 37 to 166 s each on 16 vCPUs (AMD EPYC, Intel Xeon).", "rev-vdW-DF2 single point on a slab, with a search for lower electronic states, 3 runs (72 to 88 atoms): 23 to 711 s each on 16 vCPUs (AMD EPYC, Intel Xeon).", "r²SCAN+rVV10 single point on a slab, with a search for lower electronic states, 2 runs (72 to 88 atoms): 120 to 381 s each on 16 vCPUs (AMD EPYC, Intel Xeon).", "optB88-vdW single point on a slab, with a search for lower electronic states, 2 runs (72 to 88 atoms): 48 to 383 s each on 16 vCPUs (AMD EPYC, Intel Xeon).", "RPBE single point on a slab, with a search for lower electronic states, 2 runs (72 to 88 atoms): 37 to 53 s each on 16 vCPUs (AMD EPYC).", "rev-vdW-DF2 force constants of an adsorbate by finite differences in the DFT code, 3 runs (88 atoms): 531 to 926 s each on 16 vCPUs (AMD EPYC, Intel Xeon)."]}